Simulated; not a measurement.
{"formula": "Mg3ZrRh4", "space_group": "P4/mmm", "property": "relaxed structure and formation energy", "method": {"name": "r²SCAN", "program": "dft", "known_error": "On alloys and other crystals with few anions or none in our tests, it missed measured formation enthalpies by 0.05 eV per atom and volumes by 1.5% on average. Its competing phases and elements may have used one too. Put on one zero, their energies agreed within 0.13 meV per atom in nine of ten, but about one magnetic run in fifty ended in another state."}, "notes": ["A learned potential took the relaxation's first steps, and DFT finished it. No distortion of lower symmetry was looked for, except any that an order of spins or orbitals brings, so the crystal may be unstable against one.", "The hull is built from a list of measured and predicted phases of these elements, in the same method. Most of those were relaxed by a learned potential and then loosely by DFT, which in a few left the potential's cell as it was.", "In our tests the cohesive energies of 22 transition metals missed by 0.4 eV per atom on average, and a compound carries its elements' errors in proportion.", "The states at the Fermi level are averaged over about 0.1 eV.", "A label such as Mg1 counts that element's sites, in the structure's order.", "The formation energy is relative to hcp Mg, ω-Zr (lower in r²SCAN than its usual form) and fcc Rh.", "Our list of phases has no other structure of this formula, so none was compared."], "values": {"formation_energy_eV_per_atom": -0.708, "energy_above_hull_meV_per_atom": 0, "cohesive_energy_eV_per_atom": 4.78, "band_gap_eV": 0.0, "states_at_fermi_level_per_eV_per_atom": 0.36, "unenhanced_sommerfeld_coefficient_mJ_per_K2_per_mol_of_atoms": 0.84, "density_g_per_cm3": 7.75, "volume_Å3_per_atom": 15.41, "magnetic_order": "none", "dimensions_of_bonding": 3, "is_polar": false, "nearest_neighbours_Å": {"Mg–Rh": 2.71, "Zr–Rh": 2.72}, "neighbours": {"Mg1": "8 Rh at 2.71 Å and 6 Mg (4 at 3.13 and 2 at 3.14 Å)", "Mg2": "8 Rh at 2.72 Å, 4 Zr at 3.13 Å and 2 Mg at 3.14 Å", "Mg3": "8 Rh at 2.71 Å, 4 Mg at 3.13 Å and 2 Zr at 3.14 Å", "Zr": "8 Rh at 2.72 Å and 6 Mg (4 at 3.13 and 2 at 3.14 Å)", "Rh": "6 Mg (4 at 2.71 and 2 at 2.72 Å), 2 Zr at 2.72 Å and 6 Rh (1 at 3.12, 4 at 3.13 and 1 at 3.17 Å)"}, "lowest_mixture_of_other_formulas": [{"formula": "Mg5ZrRh6", "space_group": "Cmmm", "share_of_atoms": 0.5, "formation_energy_eV_per_atom": -0.637, "structure_is_from": "Alexandria"}, {"formula": "Mg2ZrRh3", "space_group": "P-3m1", "share_of_atoms": 0.5, "formation_energy_eV_per_atom": -0.762, "structure_is_by_analogy": true}], "energy_above_that_mixture_meV_per_atom": -9}, "structure": {"cell": {"a": 4.43, "c": 6.283}, "sites": [["Mg", "1a", 0, 0, 0], ["Mg", "1b", 0, 0, 0.5], ["Mg", "1c", 0.5, 0.5, 0], ["Zr", "1d", 0.5, 0.5, 0.5], ["Rh", "4i", 0, 0.5, 0.2479]], "relaxed_in": "r²SCAN", "before_relaxation": {"source": "a calculated one from the Open Quantum Materials Database", "space_group": "P4/mmm", "cell": {"a": 4.455, "c": 6.295}, "sites": [["Mg", "1a", 0, 0, 0], ["Mg", "1b", 0, 0, 0.5], ["Mg", "1c", 0.5, 0.5, 0], ["Zr", "1d", 0.5, 0.5, 0.5], ["Rh", "4i", 0, 0.5, 0.247]]}}, "notes_on_the_results": {"notes": ["The relaxed crystal is itself among the listed phases, one from OQMD.", "No lower state came from starting with parallel spins."]}, "run_times": {"relaxation_and_ground_state": ["The learned potential PET-MAD, first guess at the structure, which DFT may not use (8 atoms): 11 s on 4 vCPUs (Intel Xeon).", "r²SCAN single point, 5 runs (8 atoms): from 7 s (256 k-points, light settings) to 18 s (720 k-points) on 4 vCPUs (AMD EPYC), summing to 60 s.", "r²SCAN relaxation (8 atoms, 294 k-points, 4 steps): 13 s on 4 vCPUs (AMD EPYC).", "r²SCAN single point with band energies (8 atoms, 392 k-points, bands at 186 k-points): 16 s on 4 vCPUs (AMD EPYC).", "Together these used 6.7 vCPU-minutes."]}}